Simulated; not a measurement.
{"formula": "Tl2Se3", "space_group": "C2/c", "property": "relaxed structure and formation energy", "method": {"name": "r²SCAN+rVV10", "program": "our DFT code", "known_error": "On compounds with a large volume per atom in our tests, it missed measured formation enthalpies by 0.06 eV per atom and volumes by 1.7% on average. Its competing phases and elements may have used any of our builds. Put on one zero, their energies agreed within 0.13 meV per atom in nine of ten, but about one magnetic run in fifty ended in another state."}, "notes": ["The values with spin–orbit coupling rest on a further run, with no atom moved. All the others leave it out. In our tests on six compounds, our DFT code and VASP differed by 0.01 eV per atom on average in the coupling's effect on the formation energy.", "The hull is built from a list of measured and predicted phases of these elements, in the same method. Most of those were relaxed by a learned potential and then loosely by DFT, which in a few left the potential's cell as it was.", "Without spin–orbit coupling, which lowers free atoms of Tl, Pb, Bi and Po, the cohesive energy is too high.", "A label such as Se1 counts that element's sites, in the structure's order.", "The formation energy is relative to hcp Tl and trigonal Se.", "Without spin–orbit coupling, a narrow gap in r²SCAN+rVV10 of a compound of Sb, Te, Hg or Tl can be too wide as well as too narrow."], "caution": "Some of these results are doubtful; see the notes after them.", "structure": {"cell": {"a": 12.503, "b": 6.338, "c": 7.442, "beta": 110.74}, "sites": [["Tl", "8f", 0.1104, 0.1724, 0.4719], ["Se", "4e", 0, 0.644, 0.25], ["Se", "8f", 0.1869, 0.3373, 0.0648]], "relaxed_in": "r²SCAN+rVV10", "before_relaxation": {"source": "a calculated one from the Materials Project", "space_group": "C2/c", "cell": {"a": 12.776, "b": 6.373, "c": 7.6, "beta": 111.54}, "sites": [["Tl", "8f", 0.1111, 0.1791, 0.4752], ["Se", "4e", 0, 0.6534, 0.25], ["Se", "8f", 0.1866, 0.3328, 0.0605]]}}, "values": {"formation_energy_eV_per_atom": -0.26, "energy_above_hull_meV_per_atom": 36, "cohesive_energy_eV_per_atom": 2.82, "band_gap_eV": 0.8, "gap_is_direct": false, "least_direct_gap_eV": 0.97, "density_g_per_cm3": 7.78, "volume_Å3_per_atom": 27.58, "magnetic_order": "none", "formation_energy_with_spin_orbit_eV_per_atom": -0.209, "band_gap_with_spin_orbit_eV": 0.72, "least_direct_gap_with_spin_orbit_eV": 0.86, "dimensions_of_bonding": 3, "is_polar": false, "nearest_neighbours_Å": {"Se–Se": 2.39, "Tl–Se": 3.09}, "neighbours": {"Tl": "7 Se at 3.09 to 3.64 Å and 3 Tl (1 at 3.47, 1 at 3.51 and 1 at 3.66 Å) [2 more Se at 3.77 to 3.78 Å]", "Se1": "2 Se at 2.66 Å (175° apart) and 4 Tl (2 at 3.09 and 2 at 3.46 Å)", "Se2": "2 Se at 2.39 and 2.66 Å (99° apart) and 5 Tl at 3.25 to 3.64 Å"}, "lowest_mixture_of_other_formulas": [{"formula": "TlSe", "space_group": "I4/mcm", "share_of_atoms": 0.8, "formation_energy_eV_per_atom": -0.371, "structure_is_from": "the Materials Project"}, {"formula": "Se", "share_of_atoms": 0.2}], "energy_above_that_mixture_meV_per_atom": 36}, "notes_on_the_results": {"notes": ["A learned potential took the relaxation's first steps, and DFT finished it. Its relaxation looked for no distortion of lower symmetry, except any that an order of spins or orbitals brings. A separate calculation of its harmonic phonons, in the same method, gave an imaginary mode. That may mean that the crystal would distort at 0 K. These values are for the structure as given.", "Through its 7 Se, Tl shares a face with 1 Tl, edges with 8 Tl, and corners with 6 Tl.", "Learned potentials relaxed some other structures of this formula and put them higher, and DFT didn't calculate them, so one may still be lower.", "No moments survive from a start with parallel spins.", "The band gap is indirect, from a point near k = (0.11, 0.45, 0) to a point near k = (0.28, 0, 0.18). The least direct gap lies at a point near k = (0.28, 0, 0.18). Here k is in the reciprocal axes of the conventional cell."]}, "run_times": {"relaxation_and_ground_state": ["Our DFT code, r²SCAN+rVV10 single point, 2 runs (10 atoms): 13 s (36 k-points, spin-polarised) and 13 s (48 k-points) on 4 vCPUs (AMD EPYC).", "Our DFT code, r²SCAN+rVV10 relaxation, 2 runs (10 atoms): 10 s (36 k-points, 9 steps) and 10 s (135 k-points, 6 steps) on 16 vCPUs (Intel Xeon).", "Our DFT code, r²SCAN+rVV10 single point with band energies, 3 runs (10 atoms, 96 k-points): from 8 s (bands at 25 k-points) to 13 s (bands at 156 k-points) on 16 vCPUs (AMD EPYC), summing to 33 s.", "Our DFT code, r²SCAN+rVV10+SOC single point with band energies (10 atoms, 48 k-points, bands at 11 k-points): 15 s on 16 vCPUs (AMD EPYC).", "Together these used 20 vCPU-minutes."]}}